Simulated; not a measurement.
{"formula": "Y3Ni3Ge", "space_group": "C2/m", "property": "Bader charges", "method": {"name": "r²SCAN, with Bader's analysis of the density", "program": "our DFT code", "known_error": "In our tests on over 100 crystals, our DFT code's and VASP's mean charges of an element differed by 0.01 e in the median, and by about 0.3 e at most, in perchlorates, where our DFT code's match a calculation with all the electrons."}, "notes": ["Sites are numbered by element in the order of the structure's list, and are given only where an element's atoms differ by 0.05 e or more.", "A Bader charge is not an oxidation state: in a salt it's usually smaller, and in an alloy it also counts how the atoms share the space.", "Our own script averages the atoms' charges, and gives any maximum of the density on a bond between two like atoms of a non-metal or metalloid to those atoms.", "Electrons between the atoms, as in an electride, count as an atom's unless the density has a maximum there."], "values": {"mean_charges_e": {"Y": 1.55, "Ni": -1.24, "Ge": -0.92}, "charges_of_unlike_sites_e": {"Y1": 1.62, "Y2": 1.49, "Y3": 1.53, "Ni1": -0.79, "Ni2": -1.5, "Ni3": -1.43}, "mean_basin_volumes_Å3": {"Y": 16.6, "Ni": 21.4, "Ge": 20.6}}, "structure": {"cell": {"a": 10.221, "b": 4.034, "c": 13.919, "beta": 110.15}, "sites": [["Y", "4i", 0.0306, 0, 0.3872], ["Y", "4i", 0.1065, 0, 0.9237], ["Y", "4i", 0.2471, 0, 0.228], ["Ni", "4i", 0.3618, 0, 0.4581], ["Ni", "4i", 0.3989, 0, 0.9243], ["Ni", "4i", 0.4572, 0, 0.7716], ["Ge", "4i", 0.2577, 0, 0.6068]], "relaxed_in": "r²SCAN", "starting_structure": "a calculated one from the Alexandria database"}, "ground_state": {"method": "r²SCAN", "program": "our DFT code", "energy_above_hull_meV_per_atom": 73, "magnetic_order": "none"}, "run_times": {"this_property": ["Our DFT code, r²SCAN single point with Bader charges (14 atoms, 400 k-points): 34 s on 16 vCPUs (AMD EPYC)."]}}